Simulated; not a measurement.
{"step": "SiH3Cl* → SiH2Cl* + H*", "covered_by": "Cl*, 12 in the cell, or 8.9 a nm²", "face": "Mo₃Si(110)", "about": "Part of a network of reactions for the thermal atomic layer deposition of Mo3Si on itself. The slab was cut from the crystal at rev-vdW-DF2's lattice (a = 4.891 Å), and is 6.7 Å thick, with its lowest 44% of atoms held and Si outermost. In rev-vdW-DF2 it had the lowest surface energy of 15 endings of 5 low-index faces that aren't polar, each in its smallest cell, at chemical potentials midway between those of the film's equilibria with its two neighbouring solids. In rev-vdW-DF2's tests of this slab with Cl, CO and an adatom, a finer k-mesh than the energies' moved an energy of adsorption by up to 0.008 eV (0.5%), a wider cell (where the site was the same) by 0.005 eV (0.3%), and more held layers by 0.05 eV (3.1%), where the percentages are of those energies' mean size.", "method": "Plane-wave PAW DFT in our DFT code. rev-vdW-DF2 made the structures and vibrations, from starts that learned potentials proposed, and r²SCAN+rVV10, optB88-vdW and RPBE are single points on those structures. optB88-vdW is close kin to rev-vdW-DF2, so their agreement shows little. RPBE has no dispersion, so it binds large fragments too weakly, to the slab and to each other. A star marks what is adsorbed. Energies are electronic, with no zero-point energy unless they say so. PET-MAD ran with D3 dispersion. The slab is Mo48Si24, with its lowest 32 atoms held, in a cell of 1.35 nm² by 25 Å, with a dipole correction. Its k-mesh is 2×2 shifted for structures and 3×3 shifted for energies, which are extrapolated from a Gaussian smearing of 0.2 eV. Each energy had a search for lower electronic states. rev-vdW-DF2's also tested for a magnet, and the other methods have spin only where it found one. In a bond or a structure the slab's atoms are marked (s) and the layer's (l), and z is from the slab's highest atom under the layer alone. Atoms count as bonded within 1.22 times the sum of their covalent radii plus 0.1 Å, and hollows of different stacking aren't told apart. Wavenumbers are with the slab held still, so by the reduced mass the stretch of a bond to one of its atoms is too low, by up to about half where that atom is much the lighter. The layer is held still too, so the stretch of a heavy atom's bond to one of its light atoms can be several times too low. The layer's copies are spectators, and whatever the equation names is added to them. Every structure has that same count, which stay whole on the slab but are arranged anew, and its energy is taken against the layer alone, as its own search arranged it, which needn't be the lowest way. What is added can squeeze the spectators into the rest of a small cell, which can cost more than on a wide face at this coverage. Only a metal atom that is added, bare or in a complex, may bond to spectators, and not if one of its ligands is their like. Any other bond to one counts as another species, and so as another step. Whether such a layer would form, or last at a process's temperature, isn't tested here. Each reactant and product is at its lowest found, in a cell of its own with the whole layer. But SiH3Cl* was sought by landing the free molecule, so a lower form may lie behind a barrier. A path may pass through such a form, and the values still count from the given one.", "the_layer_alone_in_rev-vdW-DF2": {"copies_by_their_bonds": {"Cl to 1 Mo": 4, "Cl to 1 Si": 4, "Cl to 1 Mo and 1 Si": 4}}, "search": "The learned potential PET-MAD began 18 scans and 40 guesses with the bonds half made, tried tops in 80 further arrangements of the spectators, and refined the lowest. DFT tried 2 of its lowest paths, and a lower one may exist. Moves between sites, of the spectators too, are taken to be faster than the step.", "known_errors": ["Against 15 barriers of small molecules on Ru, Rh, Ir and NiAl, derived from measurements (three are those of functionals that match molecular beams, one of them RPBE), the mean absolute error was 0.41 eV (46% of the mean size) in rev-vdW-DF2, 0.50 (55%) in r²SCAN+rVV10, 0.35 (39%) in optB88-vdW and 0.16 (18%) in RPBE. On average rev-vdW-DF2 put the 7 from the gas 0.56 eV (77%) too low, the 5 splittings on the surface 0.29 eV (31%) too low and the 3 recombinations 0.28 eV (22%) too high. In rev-vdW-DF2, 29 differences between them of over 0.2 eV (0.87 on average) were 58% off, and 86% had the right sign. So rev-vdW-DF2 missed our pass mark (0.2 eV and 25%, with differences under 50% off and 85% right in sign). RPBE met it. Trends between faces are barely tested. No measured case had a halogen, a precursor or a large ligand, or was on Mo or a silicide.", "That check is of clean faces. Among spectators only two values were checked, water's binding among O on Ru and CO's barrier to burning among O on Rh (with 0.44 of a layer, against the measured 0.5), and the mean absolute error was 0.18 eV (20% of the mean size) in rev-vdW-DF2, 0.33 (37%) in r²SCAN+rVV10, 0.18 (21%) in optB88-vdW and 0.27 (30%) in RPBE. These are too few for a pass.", "A lower arrangement may exist. A fragment that is no step's reactant has seldom had such a start.", "Of 161 random states and tops on covered faces, a search twice as long from another seed found one lower by over 0.1 eV for 29 (18%), by 1.12 eV at most, and only a higher one for 25. It found one for 1 of the 2 that had none.", "In 14 random cases with no spin in the narrower cells, VASP's r²SCAN+rVV10 gave the saddles' heights over their two ends within 0.008 eV of this program's on average (1.0% of their mean size), and 0.04 eV at worst."], "outcome": "The top is a saddle that was converged on DFT's forces, with a negative curvature along its mode. DFT relaxations from its two sides gave the structures before and after it. Those could stop at 0.05 eV/Å, so either may be a shelf and no true minimum. It's the highest point of a path of several stages, not all of which DFT followed. The reactants are still whole on both sides of this saddle, so it only changes how they're bound. A further search went on from there towards the products, and its top lies 0.05 eV lower in rev-vdW-DF2, though that is no converged saddle.", "top_above_the_reactants_eV": {"covered": {"rev-vdW-DF2": 1.1, "r²SCAN+rVV10": 1.23, "optB88-vdW": 1.21, "RPBE": 2.06, "range": "0.96 eV, 69% of their mean size (0.13 eV without RPBE)"}, "clean": {"rev-vdW-DF2": 0.17, "r²SCAN+rVV10": 0.21, "optB88-vdW": 0.17, "RPBE": 0.16}}, "top_above_the_free_molecule_eV": {"covered": {"rev-vdW-DF2": 0.87, "r²SCAN+rVV10": 0.9, "optB88-vdW": 0.92, "RPBE": 2.14, "range": "1.27 eV, 105% of their mean size (0.05 eV without RPBE)", "signs": "agree"}, "clean": {"rev-vdW-DF2": -1.4, "r²SCAN+rVV10": -1.48, "optB88-vdW": -1.26, "RPBE": -0.73}}, "top_above_the_products_eV": {"covered": {"rev-vdW-DF2": 0.42, "r²SCAN+rVV10": 0.56, "optB88-vdW": 0.33, "RPBE": 0.4, "range": "0.23 eV, 54% of their mean size (0.23 eV without RPBE)"}, "clean": {"rev-vdW-DF2": -0.09, "r²SCAN+rVV10": -0.11, "optB88-vdW": -0.1, "RPBE": -0.13}}, "reaction_energy_eV": {"covered": {"rev-vdW-DF2": 0.68, "r²SCAN+rVV10": 0.66, "optB88-vdW": 0.88, "RPBE": 1.66, "range": "1.00 eV, 103% of their mean size (0.22 eV without RPBE)", "signs": "agree"}, "clean": {"rev-vdW-DF2": 0.25, "r²SCAN+rVV10": 0.32, "optB88-vdW": 0.27, "RPBE": 0.29}}, "rise_of_the_top_from_the_clean_face_eV": {"rev-vdW-DF2": 2.27, "r²SCAN+rVV10": 2.38, "optB88-vdW": 2.19, "RPBE": 2.88, "range": "0.69 eV, 28% of their mean size (0.19 eV without RPBE)", "signs": "agree"}, "rates": {"about": "By transition-state theory, at kT/h over the highest in free energy of the top and the two sides, with no tunnelling, diffusion or count of equivalent paths. Where two fragments meet, a constant is per site, and is to be multiplied by both coverages. The adsorbate's atoms vibrate harmonically on a rigid slab, with imaginary modes and those under 50 cm⁻¹ raised to that, which understates the entropy of what is loosely bound. They leave out the layer's own vibrations and the entropy of its arrangements.", "°C": [200, 300, 400], "forward": {"rev-vdW-DF2_zero_point_change_to_the_top_eV": 0.01, "rev-vdW-DF2_prefactor_over_the_top_at_300_°C_per_s": "3.3e+10", "log10_rate_constant_per_s": {"rev-vdW-DF2": [-1.3, 0.7, 2.1], "r²SCAN+rVV10": [-2.6, -0.4, 1.2], "optB88-vdW": [-2.5, -0.3, 1.3], "RPBE": [-11.5, -7.7, -5.1], "range": [10.2, 8.4, 7.2], "range_without_RPBE": [1.3, 1.1, 0.9]}}, "backward": {"rev-vdW-DF2_zero_point_change_to_the_top_eV": 0.03, "rev-vdW-DF2_prefactor_over_the_top_at_300_°C_per_s": "6.1e+12", "log10_rate_constant_per_s": {"rev-vdW-DF2": [8.0, 8.9, 9.5], "r²SCAN+rVV10": [6.5, 7.6, 8.4], "optB88-vdW": [8.9, 9.6, 10.1], "RPBE": [8.2, 9.0, 9.6], "range": [2.4, 2.0, 1.7], "range_without_RPBE": [2.4, 2.0, 1.7]}}, "from_the_gas": {"about": "Of an ideal gas that is trapped at every collision, and then either leaves or takes this step, on 15 sites a nm². It assumes a free way to where the path begins, which may be a ready hole in the layer, so the real chance may be orders of magnitude lower.", "collisions_per_site_and_s_at_10_Pa": [9900.0, 9000.0, 8300.0], "log10_chance_per_collision_if_the_way_in_is_free": {"rev-vdW-DF2": [-14.1, -12.3, -11.0], "r²SCAN+rVV10": [-14.4, -12.6, -11.2], "optB88-vdW": [-14.7, -12.8, -11.4], "RPBE": [-27.7, -23.5, -20.5], "range": [13.6, 11.2, 9.5], "range_without_RPBE": [0.6, 0.5, 0.4]}}}, "in_rev-vdW-DF2": {"apart": {"SiH3Cl*": "it lies clear of the slab", "H*": "H to 2 Mo", "SiH2Cl*": "Si to 1 Si"}, "along_the_path": {"before": {"eV_against_the_top_on_the_structures_mesh": -0.25, "parting_Si1–H2_Å": 1.59, "bonded": "Si to 1 Mo; H to 1 Mo"}, "top": {"eV_against_the_top_on_the_structures_mesh": 0.0, "parting_Si1–H2_Å": 1.6, "bonded": "Si to 1 Mo; H to 1 Mo"}, "after": {"eV_against_the_top_on_the_structures_mesh": -0.05, "parting_Si1–H2_Å": 1.61, "bonded": "Si to 1 Mo and 1 Si; H to 1 Mo"}}, "at_the_top": {"bonds_to_the_slab_Å": {"Si1–Mo(s)": [3.04], "H2–Mo(s)": [1.87]}, "own_bonds_Å": {"Si1–H2": 1.6, "Si1–H3": 1.48, "Si1–H4": 1.47, "Si1–Cl5": 2.06}, "bader_charge_e": 0.03, "bader_charges_e": {"Si1": 2.6, "H2": -0.61, "H3": -0.63, "H4": -0.62, "Cl5": -0.71}, "work_function_eV": {"the_layer_alone": 5.84, "with_it": 5.64}, "wavenumbers_cm-1": "54 62 85 158 191 394 506 633 686 755 870 1192 1691 2214 2247", "to_the_nearest_spectators_Å": ["H4–Cl(l) 2.47", "H3–Cl(l) 3.00", "Si1–Cl(l) 3.21"], "structure_Å": "Si1 0.00 0.00 2.28; H2 -0.18 1.17 1.20; H3 -1.08 -1.00 2.15; H4 1.34 -0.60 2.43; Cl5 -0.26 1.19 3.94; Mo(s) -0.22 0.84 -0.63; Cl(l) 3.37 -1.74 1.64; Cl(l) -3.78 -2.18 1.58; Cl(l) -3.04 1.00 2.02"}}, "notes": ["SiH3Cl* is bound differently on the clean face (Si to 2 Mo and 2 Si; H to 1 Mo (×2)), so the two faces' values are of unlike states.", "The two faces' tops are bound in unlike ways, so their difference includes a change of path.", "Where a top lies below the reactants or the products, the barrier is only the rise to the higher of those."], "doubts": ["Some of these results are doubtful; see the notes after them."], "notes_on_the_results": {"doubts": ["On a rigid slab the saddle has no imaginary mode, so its lowest one is left out of the rates."]}, "run_times": ["a search for a fragment's layers with the learned potential PET-MAD (92 atoms): 3,029 s on 16 vCPUs (AMD EPYC).", "anneals by molecular dynamics, and relaxations with a learned potential, and not DFT (84 atoms): 100 s on one shared H100.", "relaxations with a learned potential, and not DFT (84 atoms): 2 s on one shared H100.", "rev-vdW-DF2 relaxation of a slab in our DFT code, 5 runs (84 atoms): 75 to 182 s each on 16 vCPUs (AMD EPYC, Intel Xeon).", "rev-vdW-DF2 single point on a slab in our DFT code, with a search for lower electronic states, 4 runs (84 to 89 atoms): 36 to 511 s each on 16 vCPUs (AMD EPYC, Intel Xeon).", "a search for a fragment's poses with the learned potential PET-MAD (77 atoms): 253 s on 16 vCPUs (AMD EPYC).", "a search for a step's saddles with the learned potential PET-MAD, 3 runs (77 to 89 atoms): 780 to 1,554 s each on 16 vCPUs (AMD EPYC).", "a search for a fragment's poses among spectators with the learned potential PET-MAD (89 atoms): 604 s on 16 vCPUs (AMD EPYC).", "rev-vdW-DF2 search for a saddle and its ends in our DFT code, with the learned potential PET-MAD choosing the steps, 2 runs (89 atoms): 1,645 to 2,075 s each on 16 vCPUs (AMD EPYC, Intel Xeon).", "r²SCAN+rVV10 single point on a slab in our DFT code, with a search for lower electronic states, 2 runs (84 to 89 atoms): 141 to 149 s each on 16 vCPUs (AMD EPYC).", "optB88-vdW single point on a slab in our DFT code, with a search for lower electronic states, 2 runs (84 to 89 atoms): 62 to 96 s each on 16 vCPUs (AMD EPYC, Intel Xeon).", "RPBE single point on a slab in our DFT code, with a search for lower electronic states, 2 runs (84 to 89 atoms): 47 to 70 s each on 16 vCPUs (AMD EPYC, Intel Xeon).", "rev-vdW-DF2 force constants of an adsorbate by finite differences in our DFT code (89 atoms): 408 s on 16 vCPUs (AMD EPYC)."]}